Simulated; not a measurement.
{"formula": "BaSm2Sc2O7", "space_group": "P4_2/mnm", "property": "Bader charges", "method": {"name": "r²SCAN, with Bader's analysis of the density", "program": "our DFT code", "known_error": "In our tests on ten compounds of lanthanides with 4f in the core, our DFT code's charge on the lanthanide was 0.03 to 0.08 e higher than VASP's, and no other element's differed by more."}, "notes": ["A Bader charge is not an oxidation state: in a salt it's usually smaller, and in an alloy it also counts how the atoms share the space.", "Our own script averages the atoms' charges, and gives any maximum of the density on a bond between two like atoms of a non-metal or metalloid to those atoms.", "The remaining notes are on the crystal's structure and ground state.", "Sm is calculated as trivalent, with its 4f electrons held in the core, so their moment and levels are left out. Its PAW file is pslibrary's, regenerated with an added f projector that was set by agreement with VASP.", "The gap in r²SCAN is usually too narrow, but the 4f levels that are left out, above all Pr's and Tb's, can really lie inside a wide gap, and make the real one narrower still."], "structure": {"cell": {"a": 5.786, "c": 20.086}, "sites": [["Ba", "4f", 0.2391, 0.2391, 0], ["Sm", "8j", 0.2221, 0.2221, 0.1847], ["Sc", "8j", 0.2416, 0.2416, 0.3968], ["O", "4e", 0, 0, 0.0945], ["O", "4e", 0, 0, 0.3683], ["O", "4g", 0.2855, 0.7145, 0], ["O", "8h", 0, 0.5, 0.1157], ["O", "8j", 0.3177, 0.3177, 0.289]], "relaxed_in": "r²SCAN", "starting_structure": "a calculated one from the Materials Project"}, "values": {"mean_charges_e": {"Ba": 1.54, "Sm": 2.16, "Sc": 2.06, "O": -1.42}, "mean_basin_volumes_Å3": {"Ba": 22.6, "Sm": 15.7, "Sc": 8.1, "O": 14.0}}, "ground_state": {"method": "r²SCAN", "program": "our DFT code", "energy_above_hull_meV_per_atom": 0, "magnetic_order_without_4f_moments": "none"}, "run_times": {"this_property": ["Our DFT code, r²SCAN single point with Bader charges (48 atoms, 64 k-points): 32 s on 16 vCPUs (AMD EPYC)."]}}